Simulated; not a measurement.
{"formula": "Mg2Pt5Si3", "space_group": "Cmc2_1", "property": "relaxed structure and formation energy", "method": {"name": "r²SCAN", "program": "our DFT code", "known_error": "On alloys and other crystals with few anions or none in our tests, it missed measured formation enthalpies by 0.05 eV per atom and volumes by 1.5% on average. Its competing phases and elements may have used any of our builds. Put on one zero, their energies agreed within 0.13 meV per atom in nine of ten, but about one magnetic run in fifty ended in another state."}, "notes": ["A learned potential took the relaxation's first steps, and DFT finished it. No distortion of lower symmetry was looked for, except any that an order of spins or orbitals brings, so the crystal may be unstable against one.", "The values with spin–orbit coupling rest on a further run, with no atom moved. All the others leave it out. In our tests on six compounds, our DFT code and VASP differed by 0.01 eV per atom on average in the coupling's effect on the formation energy.", "The hull is built from a list of measured and predicted phases of these elements, in the same method. Most of those were relaxed by a learned potential and then loosely by DFT, which in a few left the potential's cell as it was.", "In our tests the cohesive energies of 22 transition metals missed by 0.4 eV per atom on average, and a compound carries its elements' errors in proportion.", "The states at the Fermi level are averaged over about 0.1 eV.", "A label such as Mg1 counts that element's sites, in the structure's order.", "The formation energy is relative to hcp Mg, fcc Pt and diamond Si.", "Our list of phases has no other structure of this formula, so none was compared."], "values": {"formation_energy_eV_per_atom": -0.765, "energy_above_hull_meV_per_atom": 56, "cohesive_energy_eV_per_atom": 5.35, "band_gap_eV": 0.0, "states_at_fermi_level_per_eV_per_atom": 0.26, "unenhanced_sommerfeld_coefficient_mJ_per_K2_per_mol_of_atoms": 0.61, "density_g_per_cm3": 12.07, "volume_Å3_per_atom": 15.25, "magnetic_order": "none", "formation_energy_with_spin_orbit_eV_per_atom": -0.736, "band_gap_with_spin_orbit_eV": 0.0, "states_at_fermi_level_with_spin_orbit_per_eV_per_atom": 0.26, "dimensions_of_bonding": 3, "is_polar": true, "nearest_neighbours_Å": {"Pt–Si": 2.38, "Mg–Si": 2.7, "Mg–Pt": 2.75}, "neighbours": {"Mg1": "5 Si (1 at 2.70, 2 at 2.82 and 2 at 2.87 Å) and 8 Pt at 2.78 to 3.16 Å", "Mg2": "9 Pt at 2.75 to 3.10 Å and 2 Si at 3.01 Å [2 more Si at 3.24 to 3.32 Å]", "Pt1": "3 Si (2 at 2.42 and 1 at 2.47 Å), 4 Mg (2 at 2.75, 1 at 2.96 and 1 at 3.16 Å) and 6 Pt at 2.95 to 3.19 Å", "Pt2": "4 Si (1 at 2.49, 2 at 2.52 and 1 at 3.05 Å), 3 Mg (2 at 2.77 and 1 at 3.10 Å) and 6 Pt at 2.85 to 3.07 Å", "Pt3": "4 Si (1 at 2.39, 1 at 2.42 and 2 at 2.43 Å), 3 Mg (2 at 2.75 and 1 at 2.96 Å) and 3 Pt (2 at 2.85 and 1 at 2.89 Å)", "Pt4": "4 Si (1 at 2.51, 2 at 2.55 and 1 at 2.65 Å), 5 Pt (1 at 2.81, 2 at 2.87 and 2 at 3.18 Å) and 3 Mg (1 at 2.88 and 2 at 3.03 Å)", "Pt5": "4 Si (1 at 2.38, 1 at 2.43 and 2 at 2.61 Å), 4 Mg (2 at 2.78 and 2 at 2.99 Å) and 3 Pt (1 at 2.81 and 2 at 2.95 Å)", "Si1": "7 Pt (6 at 2.39 to 2.61 and 1 at 3.05 Å) and 1 Mg at 2.70 Å", "Si2": "7 Pt at 2.42 to 2.65 Å and 2 Mg at 3.01 Å [1 more Mg at 3.32 Å]", "Si3": "5 Pt at 2.38 to 2.51 Å and 4 Mg (2 at 2.82 and 2 at 2.87 Å) [1 more Mg at 3.24 Å]"}, "shortest_distances_of_other_pairs_Å": {"Si–Si": 3.33, "Mg–Mg": 3.41}, "lowest_mixture_of_other_formulas": [{"formula": "Mg4Pt7Si6", "space_group": "Im-3m", "share_of_atoms": 0.486, "formation_energy_eV_per_atom": -0.824, "structure_is_by_analogy": true}, {"formula": "Pt2Si", "space_group": "I4/mmm", "share_of_atoms": 0.257, "formation_energy_eV_per_atom": -0.769, "structure_is_from": "the Materials Project"}, {"formula": "Mg2Pt3Si", "space_group": "R-3m", "share_of_atoms": 0.257, "formation_energy_eV_per_atom": -0.87, "structure_is_by_analogy": true}], "energy_above_that_mixture_meV_per_atom": 56}, "structure": {"cell": {"a": 3.937, "b": 23.729, "c": 6.527}, "sites": [["Mg", "4a", 0, 0.0211, 0], ["Mg", "4a", 0, 0.3193, 0.1078], ["Pt", "4a", 0, 0.1, 0.6097], ["Pt", "4a", 0, 0.2028, 0.8944], ["Pt", "4a", 0, 0.2115, 0.3367], ["Pt", "4a", 0, 0.3817, 0.4864], ["Pt", "4a", 0, 0.4525, 0.8319], ["Si", "4a", 0, 0.1146, 0.2351], ["Si", "4a", 0, 0.2765, 0.6233], ["Si", "4a", 0, 0.4534, 0.2046]], "relaxed_in": "r²SCAN", "before_relaxation": {"source": "a calculated one from the Alexandria database", "space_group": "Cmc2_1", "cell": {"a": 3.975, "b": 23.748, "c": 6.602}, "sites": [["Mg", "4a", 0, 0.0213, 0], ["Mg", "4a", 0, 0.3193, 0.1054], ["Pt", "4a", 0, 0.0996, 0.6102], ["Pt", "4a", 0, 0.202, 0.8914], ["Pt", "4a", 0, 0.2121, 0.3351], ["Pt", "4a", 0, 0.3816, 0.4909], ["Pt", "4a", 0, 0.4525, 0.8335], ["Si", "4a", 0, 0.1145, 0.2368], ["Si", "4a", 0, 0.2771, 0.6221], ["Si", "4a", 0, 0.453, 0.2064]]}}, "notes_on_the_results": {"notes": ["The relaxed crystal is itself among the listed phases, one from Alexandria.", "No lower state came from starting with parallel spins."]}, "run_times": {"relaxation_and_ground_state": ["The learned potential PET-MAD, first guess at the structure, which DFT may not use (20 atoms): 17 s on 4 vCPUs (AMD EPYC).", "Our DFT code, r²SCAN single point, 2 runs (20 atoms): 17 s (120 k-points, light settings) and 20 s (36 k-points, spin-polarised) on 4 vCPUs (AMD EPYC).", "Our DFT code, r²SCAN single point, 3 runs (20 atoms): from 19 s (120 k-points, spin-polarised, light settings) to 47 s (360 k-points) on 16 vCPUs (Intel Xeon), summing to 92 s.", "Our DFT code, r²SCAN relaxation (20 atoms, 120 k-points, 9 steps): 44 s on 16 vCPUs (Intel Xeon).", "Our DFT code, r²SCAN single point with band energies (20 atoms, 144 k-points, bands at 174 k-points): 57 s on 16 vCPUs (Intel Xeon).", "Our DFT code, r²SCAN single point with density of states (20 atoms, 100 k-points, 800-point k-mesh for the density of states): 31 s on 16 vCPUs (AMD EPYC).", "Our DFT code, r²SCAN+SOC single point with density of states (20 atoms, 100 k-points, 800-point k-mesh for the density of states): 3.1 min on 16 vCPUs (Intel Xeon).", "Together these used 1.9 vCPU-hours."]}}